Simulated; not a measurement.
{"property": "hyperfine couplings of a paramagnetic defect, as ESR and ENDOR would see them", "host": "bixbyite In₂O₃", "formula": "In2O3", "defect": "Ga on a site of In", "symbol": "Ga_In", "charge": 1, "spin_S": "1/2", "lies_on": "site 1 of In's 2 kinds (6 O at a mean 2.18 Å in the crystal)", "method": "Every coupling is calculated by DFT, and not measured, in the plane-wave PAW program VASP 6.6.1 (a patched build), with the tensors as in Szász, Hornos, Marsman and Gali (Phys. Rev. B 88, 075202). Each is under its method's name: the screened hybrid HSE06; DD-PBE0, an unscreened hybrid with a share of 1/ε∞ = 0.232 of exact exchange (with ε∞ from r²SCAN in our DFT code); the meta-GGA r²SCAN; or the GGA PBEsol. With less exact exchange a trapped carrier tends to spread further. The cell has 160 sites, on r²SCAN's lattice from our DFT code, with the Γ point alone, a cutoff of 405 eV and the PAW files Ga_d_GW, In_d and O. The starting structure and the spin came from an earlier search over sites, shapes and spins, in r²SCAN and HSE06 in our DFT code. HSE06 relaxed it at that spin, aiming at forces under 0.05 eV/Å. Each method was then made self-consistent at that one structure and spin, from HSE06's orbitals. The contact term includes VASP's perturbative term for the core's polarisation at O, which VASP finds with a GGA's potential in every method. It leaves out the frozen core's polarisation at Ga and In. The calculation is scalar-relativistic, with no spin–orbit coupling, and so has no g shift and no orbital term. It has no vibrations either. Nuclear spins, moments and abundances are from EasySpin's table, after Stone (IAEA INDC(NDS)-0658 and 0650).", "lab_check": "For nuclei other than transition-metal guests' own, the method passed its check against 73 measured couplings of 45 centres: HSE06's median error in a coupling's size was 7%, with 65 within 30%. DD-PBE0's was 7%, r²SCAN's 10% and PBEsol's 19%. HSE06's median error in 16 measured quadrupole couplings' sizes was 8%, and 58 of 71 centres had the point group of their source's model. Signs weren't checked, and many of the measured values were read from abstracts or from others' tables. Another 8 measured centres have no finished calculation.", "known_error": "In tests in HSE06 on a few centres, the largest coupling of the atom with the most spin changed by up to 7% in a cell twice as large (5 centres, in SiC, AlN, Si₃N₄ and HfO₂), by up to 3% with a higher cutoff and finer grids (9 centres), and by under 1% when relaxed further (10). In the first two of those tests, weaker couplings changed by up to 11% and 6%. All of those were at the Γ point. For five more centres in smaller cells of InGaZnO₄, In₂O₃ and ZnO, three of them at a mean-value point, the higher cutoff and finer grids changed none by over 4%. In narrower gaps the spin reaches further, and the errors are larger: for Se⁺ in Si, in PBEsol, 512 sites on a mesh changed the nearest Si's coupling by about 20%, and a weaker one by over a factor of two. Each PAW file was tested on a few small radicals or free ions, against all-electron X2C in PySCF in the same functional, with the coupling's operator by our own code. Each isotope below has VASP's error in a for the worst test with s-like spin, and for the worst with pure p or d spin, whose a comes from polarisation alone, where there was such a test. Those errors are percentages of the all-electron HSE06 value, and a positive one lies on the side away from zero. With p or d spin, much of r²SCAN's and PBEsol's difference from HSE06 in a is this error in the core's treatment, so b and the atoms' spins compare the functionals more fairly. The field gradients weren't tested in that way. Quadrupole couplings of B, Zn, Ga, Ge and In may be somewhat off. Searching 61 defects again, with three times the random moves, found a lower state at 7 of their 183 stable charges (4%).", "definitions": "Couplings are for H = S·A·I, with the state's whole spin S, and include the sign of the isotope's magnetic moment. The isotropic part a is the contact term. The axial part b is half of the dipolar principal value of largest size, so an axial tensor has a + 2b along its axis and a − b across it. At g = 2, 28.0 MHz splits a line by 1 mT. Vzz is the electric field gradient's principal value of largest size, and η is |Vxx − Vyy|/|Vzz|. In the methods other than HSE06, b and Vzz are from the principal values whose axes lie nearest to HSE06's. An atom's spin is the net spin, in electrons, of all the space that is nearer to it than to any other atom, so a vacancy's is shared among its neighbours. The parts by angular momentum are those within its PAW sphere, which misses much of a diffuse orbital and can take in some of a neighbour's. Places are in Å from the defect's middle. They and the axes are in the Cartesian frame of the primitive cell below. A small v is a vacancy.", "structure_in_HSE06": {"in_words": "One Ga lies on a 6-fold site of In, with 6 O at 1.97 to 2.13 Å.", "atoms_as_element_x_y_z_spin": ["Ga 0.00 0.00 0.00 -0.01", "O -1.21 0.82 -1.31 0.00", "O -0.80 1.29 1.32 0.01", "O 0.99 -1.38 -1.11 0.09", "O -1.24 -1.35 0.92 0.00", "O 1.41 1.25 -0.82 0.00", "O 1.30 -0.79 1.50 0.75"]}, "spin_on_all_atoms_by_element": {"HSE06": {"Ga": -0.01, "In": -0.03, "O": 1.04}, "DD-PBE0": {"Ga": -0.01, "In": -0.03, "O": 1.03}, "r²SCAN": {"Ga": -0.01, "In": -0.03, "O": 1.03}, "PBEsol": {"Ga": -0.01, "In": -0.01, "O": 1.02}}, "isotopes": {"⁶⁹Ga": {"I": "3/2", "γ/2π_MHz/T": 10.248, "Q_barn": 0.171, "natural_abundance_percent": 60.108, "tests_on_radicals": {"with s-like spin": {"all_electron_a_in_HSE06_MHz": 1783, "VASP's_error_percent": {"HSE06": -1, "r²SCAN": -3, "PBEsol": 0}}, "with pure p spin": {"all_electron_a_in_HSE06_MHz": -310, "VASP's_error_percent": {"HSE06": 22, "r²SCAN": 31, "PBEsol": 5}}, "VASP's_error_in_b_in_HSE06_percent": -2}}, "¹⁷O": {"I": "5/2", "γ/2π_MHz/T": -5.774, "Q_barn": -0.0256, "natural_abundance_percent": 0.038, "tests_on_radicals": {"with s-like spin": {"all_electron_a_in_HSE06_MHz": -275, "VASP's_error_percent": {"HSE06": 3, "r²SCAN": 15, "PBEsol": 6}}, "with pure p spin": {"all_electron_a_in_HSE06_MHz": -58.8, "VASP's_error_percent": {"HSE06": 5, "r²SCAN": 69, "PBEsol": 19}}, "VASP's_error_in_b_in_HSE06_percent": 2}}, "¹¹⁵In": {"I": "9/2", "γ/2π_MHz/T": 9.386, "Q_barn": 0.77, "natural_abundance_percent": 95.71, "tests_on_radicals": {"with s-like spin": {"all_electron_a_in_HSE06_MHz": 3007, "VASP's_error_percent": {"HSE06": -3, "r²SCAN": 0, "PBEsol": 1}}, "with pure p spin": {"all_electron_a_in_HSE06_MHz": -489, "VASP's_error_percent": {"HSE06": -3, "r²SCAN": 2, "PBEsol": -2}}, "VASP's_error_in_b_in_HSE06_percent": 0}}}, "about_the_shells": "No symmetry was imposed on the runs. The approximate point group has those of the crystal's operations that keep the nearby atoms within 0.07 Å (0.2 Å in a flexible network, if its bonds match), and the main spins and their couplings within 15%, in HSE06 or on a mesh if one was run. Spins and tensors are averaged over it, since the supercell and its k-point often have less symmetry than the defect. Where they split like nuclei by more than that, the group found is too low. A shell is the nuclei of one element that lie about as far from the defect's middle and whose principal values match within about 5% of the largest, by symmetry or by chance. Its values are their mean, and its place, neighbours and axis are those of one of them. Only the defect's own atoms, those with the most spin and the most strongly coupled are given, and none that lies nearly as close to the defect's image in the next cell. The values are for one frozen structure, whose spin can be gathered on fewer atoms than ESR finds. A real centre that hops or tunnels between like distortions shows their average, and one on another of the host's sites may differ.", "approximate_point_group": "C1", "shells": [{"nucleus": "⁶⁹Ga", "count": 1, "role": "the defect's own", "place_Å": "0.00 0.00 0.00", "from_the_nearest_atom_with_the_most_spin_Å": 2.13, "neighbours": "6 O at 1.97 to 2.13 Å", "spin_on_each_atom": {"HSE06": -0.007, "DD-PBE0": -0.007, "r²SCAN": -0.007, "PBEsol": -0.005}, "spin_in_its_sphere_in_HSE06": {"s": -0.003, "p": -0.005, "d": -0.001}, "isotropic_a_MHz": {"HSE06": -45.5, "DD-PBE0": -45.2, "r²SCAN": -45.6, "PBEsol": -41.6}, "axial_b_MHz": {"HSE06": -0.67, "DD-PBE0": -0.67, "r²SCAN": -0.75, "PBEsol": -0.47}, "principal_values_in_HSE06_MHz": [-46.9, -45.5, -44.2], "quadrupole_coupling_eQVzz/h_MHz": {"HSE06": 13.9, "DD-PBE0": 13.9, "r²SCAN": 13.0, "PBEsol": 12.8}, "η_in_HSE06": 0.42}, {"nucleus": "¹⁷O", "count": 1, "role": "the one with the most spin in HSE06", "place_Å": "1.30 -0.79 1.50", "neighbours": "1 Ga at 2.13 Å and 2 In at 2.23 to 2.34 Å", "spin_on_each_atom": {"HSE06": 0.751, "DD-PBE0": 0.741, "r²SCAN": 0.611, "PBEsol": 0.469}, "spin_in_its_sphere_in_HSE06": {"s": 0.011, "p": 0.616}, "isotropic_a_MHz": {"HSE06": -43.2, "DD-PBE0": -41.0, "r²SCAN": -74.9, "PBEsol": -19.8}, "core's_part_of_a_in_HSE06_MHz": 98.3, "axial_b_MHz": {"HSE06": -113, "DD-PBE0": -112, "r²SCAN": -93.2, "PBEsol": -69.3}, "principal_values_in_HSE06_MHz": [-269, 70.2, 69.4], "axis_of_b_in_HSE06": "-0.28 0.58 0.77", "quadrupole_coupling_eQVzz/h_MHz": {"HSE06": -12.7, "DD-PBE0": -12.5, "r²SCAN": -9.79, "PBEsol": -6.59}, "η_in_HSE06": 0.11}, {"nucleus": "¹¹⁵In", "count": 1, "place_Å": "2.67 -2.28 -0.03", "from_the_nearest_atom_with_the_most_spin_Å": 2.54, "neighbours": "5 O at 2.09 to 2.19 Å", "spin_on_each_atom": {"HSE06": -0.007, "DD-PBE0": -0.006, "r²SCAN": -0.006, "PBEsol": -0.001}, "spin_in_its_sphere_in_HSE06": {"s": -0.009, "p": -0.008, "d": 0.007}, "isotropic_a_MHz": {"HSE06": -225, "DD-PBE0": -219, "r²SCAN": -200, "PBEsol": -121}, "axial_b_MHz": {"HSE06": -2.37, "DD-PBE0": -2.33, "r²SCAN": -1.71, "PBEsol": -0.39}, "principal_values_in_HSE06_MHz": [-230, -225, -221], "quadrupole_coupling_eQVzz/h_MHz": {"HSE06": -153, "DD-PBE0": -152, "r²SCAN": -145, "PBEsol": -144}, "η_in_HSE06": 0.75}, {"nucleus": "¹¹⁵In", "count": 1, "place_Å": "3.07 -0.02 2.60", "from_the_nearest_atom_with_the_most_spin_Å": 2.23, "neighbours": "6 O at 2.12 to 2.23 Å", "spin_on_each_atom": {"HSE06": -0.009, "DD-PBE0": -0.009, "r²SCAN": -0.008, "PBEsol": -0.005}, "spin_in_its_sphere_in_HSE06": {"s": -0.007, "p": -0.007, "d": 0.002}, "isotropic_a_MHz": {"HSE06": -171, "DD-PBE0": -170, "r²SCAN": -168, "PBEsol": -119}, "axial_b_MHz": {"HSE06": -4.53, "DD-PBE0": -4.53, "r²SCAN": -3.86, "PBEsol": -1.98}, "principal_values_in_HSE06_MHz": [-180, -168, -165], "axis_of_b_in_HSE06": "1.00 -0.04 -0.02", "quadrupole_coupling_eQVzz/h_MHz": {"HSE06": -117, "DD-PBE0": -116, "r²SCAN": -105, "PBEsol": -104}, "η_in_HSE06": 0.22}, {"nucleus": "¹¹⁵In", "count": 1, "place_Å": "2.65 2.14 5.13", "from_the_nearest_atom_with_the_most_spin_Å": 4.85, "neighbours": "6 O at 2.12 to 2.32 Å", "spin_on_each_atom": {"HSE06": -0.001, "DD-PBE0": -0.001, "r²SCAN": 0.0, "PBEsol": 0.002}, "spin_in_its_sphere_in_HSE06": {"s": -0.002, "p": -0.001, "d": 0.002}, "isotropic_a_MHz": {"HSE06": -63.2, "DD-PBE0": -63.6, "r²SCAN": -90.0, "PBEsol": -74.5}, "axial_b_MHz": {"HSE06": 1.34, "DD-PBE0": 1.44, "r²SCAN": 1.88, "PBEsol": 2.51}, "principal_values_in_HSE06_MHz": [-64.7, -64.4, -60.5], "axis_of_b_in_HSE06": "0.46 0.66 0.59", "quadrupole_coupling_eQVzz/h_MHz": {"HSE06": -101, "DD-PBE0": -101, "r²SCAN": -96.5, "PBEsol": -96.9}, "η_in_HSE06": 0.79}, {"nucleus": "¹⁷O", "count": 1, "place_Å": "1.43 0.85 3.63", "from_the_nearest_atom_with_the_most_spin_Å": 2.69, "neighbours": "4 In at 2.12 to 2.32 Å", "spin_on_each_atom": {"HSE06": 0.124, "DD-PBE0": 0.128, "r²SCAN": 0.161, "PBEsol": 0.161}, "spin_in_its_sphere_in_HSE06": {"s": 0.003, "p": 0.114}, "isotropic_a_MHz": {"HSE06": -15.3, "DD-PBE0": -14.6, "r²SCAN": -22.8, "PBEsol": -8.06}, "core's_part_of_a_in_HSE06_MHz": 18.8, "axial_b_MHz": {"HSE06": -21.6, "DD-PBE0": -22.2, "r²SCAN": -27.0, "PBEsol": -25.4}, "principal_values_in_HSE06_MHz": [-58.4, 6.5, 6.08], "axis_of_b_in_HSE06": "0.05 0.65 0.76", "quadrupole_coupling_eQVzz/h_MHz": {"HSE06": -2.3, "DD-PBE0": -2.35, "r²SCAN": -2.5, "PBEsol": -2.22}, "η_in_HSE06": 0.2}, {"nucleus": "¹¹⁵In", "count": 1, "place_Å": "0.09 -2.58 -2.80", "from_the_nearest_atom_with_the_most_spin_Å": 4.81, "neighbours": "6 O at 2.11 to 2.26 Å", "spin_on_each_atom": {"HSE06": 0.0, "DD-PBE0": 0.0, "r²SCAN": 0.0, "PBEsol": 0.001}, "spin_in_its_sphere_in_HSE06": {"s": -0.002, "d": 0.002}, "isotropic_a_MHz": {"HSE06": -41.3, "DD-PBE0": -41.0, "r²SCAN": -55.7, "PBEsol": -44.8}, "axial_b_MHz": {"HSE06": 1.48, "DD-PBE0": 1.53, "r²SCAN": 1.5, "PBEsol": 1.52}, "principal_values_in_HSE06_MHz": [-43.1, -42.4, -38.3], "axis_of_b_in_HSE06": "0.28 0.50 0.82", "quadrupole_coupling_eQVzz/h_MHz": {"HSE06": -166, "DD-PBE0": -166, "r²SCAN": -157, "PBEsol": -155}, "η_in_HSE06": 0.11}, {"nucleus": "¹¹⁵In", "count": 1, "place_Å": "0.04 -2.61 2.23", "from_the_nearest_atom_with_the_most_spin_Å": 2.34, "neighbours": "6 O at 2.11 to 2.34 Å", "spin_on_each_atom": {"HSE06": -0.005, "DD-PBE0": -0.005, "r²SCAN": -0.004, "PBEsol": -0.004}, "spin_in_its_sphere_in_HSE06": {"s": -0.002, "p": -0.004, "d": -0.001}, "isotropic_a_MHz": {"HSE06": -38.1, "DD-PBE0": -37.2, "r²SCAN": -38.8, "PBEsol": -40.7}, "axial_b_MHz": {"HSE06": -2.03, "DD-PBE0": -1.99, "r²SCAN": -1.98, "PBEsol": -1.67}, "principal_values_in_HSE06_MHz": [-42.1, -36.8, -35.3], "axis_of_b_in_HSE06": "0.72 0.65 -0.24", "quadrupole_coupling_eQVzz/h_MHz": {"HSE06": 202, "DD-PBE0": 201, "r²SCAN": 180, "PBEsol": 169}, "η_in_HSE06": 0.55}], "agreement_between_methods": {"about": "Each is against HSE06. The overlap is 1 − Σ|s − s′|/Σ(|s| + |s′|) over all atoms, and is 1 where their spins are the same. The counts and the mean are over the shells above that have a principal value of 5 MHz or more in HSE06, and the mean is of the changes' sizes, in the principal value whose axis lies nearest to that of HSE06's largest. DD-PBE0 has nearly HSE06's share of exact exchange in this host, so their agreement is little test.", "DD-PBE0": {"overlap_of_the_atoms'_spins": 0.99, "shells_with_the_same_sign_of_a": "8 of 8", "same_strongest_shell": true, "mean_change_in_the_largest_principal_value_percent": 1}, "r²SCAN": {"overlap_of_the_atoms'_spins": 0.87, "shells_with_the_same_sign_of_a": "8 of 8", "same_strongest_shell": true, "mean_change_in_the_largest_principal_value_percent": 16}, "PBEsol": {"overlap_of_the_atoms'_spins": 0.74, "shells_with_the_same_sign_of_a": "8 of 8", "same_strongest_shell": true, "mean_change_in_the_largest_principal_value_percent": 21}}, "host_crystal": {"space_group": "Ia-3", "primitive_cell_Å": ["5.0785 5.0785 5.0785", "5.0785 -5.0785 -5.0785", "-5.0785 5.0785 -5.0785"], "supercell_matrix": [[-1, 1, 0], [-1, -1, -2], [-1, -2, -1]], "nearest_image_Å": 14.4}, "run_times": ["a rough start in PBEsol or PBEsol+U, an HSE06 relaxation, and the couplings in HSE06 and then in the three other methods, in VASP (160 atoms): 4,668 s on 32 vCPUs (AMD EPYC)."]}